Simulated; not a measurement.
{"material": "amorphous Si₇₂Al₂₈ oxynitride with 37% N", "nominal_atomic_percent": {"Al": 10.9, "N": 22.6, "O": 38.48, "Si": 28.02}, "how_its_cells_were_made": "The learned potential PET-MAD-S 1.6 cooled 6 melts of about 102 atoms (starting temperature 3700 to 4300 K) at 81 to 94 K/ps, with its pressure corrected to DFT's, to 45% of their starting temperature, and then to 300 K in a few ps. VASP, in r²SCAN+rVV10 without spin, then relaxed each glass's atoms and volume at 0 K. Springs kept the hot anions from pairing. So fast a quench leaves more disorder than a real glass has, and the composition may really crystallise or unmix.", "cell": "Number 1 of 6. One cell's values scatter about the glass's.", "atoms_in_the_cell": {"Al": 11, "N": 23, "O": 38, "Si": 28}, "structure": {"method": "A learned potential's quench, last relaxed in r²SCAN+rVV10 by our DFT code.", "cubic_cell_side_angstrom": 10.648, "positions_angstrom": {"Al": [[5.87, 10.38, 8.14], [10.23, 6.02, 3.21], [4.28, 5.73, 8.41], [2.72, 5.14, 3.3], [8.08, 8.21, 3.58], [1.06, 6.29, 0.94], [9.1, 3.83, 4.74], [2.84, 2.06, 3.54], [7.01, 1.07, 5.76], [6.99, 6.82, 6.3], [7.75, 8.57, 9.57]], "N": [[7.51, 5.19, 0.64], [0.93, 3.18, 9.0], [5.28, 6.26, 6.96], [6.61, 1.89, 4.21], [10.19, 2.38, 4.86], [10.5, 10.49, 3.74], [2.11, 3.66, 4.09], [6.31, 4.24, 2.89], [9.3, 3.81, 7.55], [1.12, 9.44, 1.95], [3.1, 4.27, 8.33], [5.55, 3.31, 0.32], [0.6, 0.23, 6.43], [4.36, 9.65, 9.0], [2.8, 1.17, 7.99], [6.23, 0.74, 1.36], [7.26, 9.16, 7.9], [3.11, 0.83, 5.07], [4.43, 2.28, 2.69], [10.52, 4.96, 5.36], [0.6, 5.9, 8.1], [6.34, 8.72, 0.18], [8.55, 0.14, 5.8]], "O": [[6.91, 4.18, 8.68], [1.77, 5.07, 0.04], [8.34, 10.1, 10.6], [1.99, 10.28, 10.22], [7.03, 2.11, 7.13], [7.5, 3.98, 5.57], [5.54, 0.09, 6.32], [1.21, 7.72, 0.01], [3.91, 1.28, 10.45], [9.1, 2.0, 9.63], [5.3, 5.83, 9.83], [1.33, 6.08, 2.71], [10.24, 0.84, 0.99], [6.34, 6.26, 4.73], [9.67, 4.6, 10.03], [1.75, 8.36, 4.27], [7.69, 8.3, 5.36], [9.93, 7.79, 3.62], [8.9, 4.77, 3.21], [6.21, 1.01, 9.32], [3.64, 6.35, 4.47], [1.42, 8.79, 8.03], [3.58, 8.6, 0.8], [10.25, 10.42, 9.0], [7.62, 6.87, 2.64], [8.57, 6.24, 6.85], [9.96, 6.2, 1.32], [1.68, 1.48, 2.41], [8.74, 7.18, 9.8], [1.69, 2.69, 6.47], [4.0, 8.83, 5.48], [4.9, 4.09, 5.19], [3.84, 4.87, 2.02], [2.19, 7.0, 6.37], [7.75, 9.56, 2.55], [9.76, 8.73, 6.99], [3.0, 6.87, 8.83], [5.14, 10.41, 3.69]], "Si": [[3.24, 0.26, 9.39], [0.86, 3.49, 5.16], [6.23, 3.53, 4.43], [2.3, 2.83, 8.09], [9.54, 0.56, 10.22], [2.9, 7.71, 5.15], [8.3, 9.3, 6.56], [7.1, 9.94, 1.14], [4.99, 5.72, 5.41], [4.75, 8.77, 10.37], [9.91, 3.31, 9.08], [8.94, 5.87, 0.05], [5.66, 1.15, 2.96], [0.19, 9.75, 7.65], [1.96, 9.0, 0.56], [1.62, 4.81, 9.13], [7.47, 5.31, 2.35], [2.11, 1.0, 6.41], [9.95, 5.38, 7.01], [4.4, 10.37, 5.13], [10.06, 0.69, 5.18], [4.94, 3.7, 1.91], [0.5, 8.94, 3.45], [5.51, 1.62, 10.63], [1.74, 7.2, 7.91], [0.56, 0.41, 2.23], [6.32, 4.63, 10.17], [7.63, 3.54, 7.37]]}}, "density": {"method": "The volume that VASP's r²SCAN+rVV10 gave after the learned potential's quench.", "known_error": "It was 4% from the measured density (root mean square) in 45 oxide glasses and dense films.", "g_per_cm3": 2.77}, "thermal_conductivity": {"method": "Calculated by the harmonic theory of Allen and Feldman, in r²SCAN+rVV10 without spin, by our plane-wave PAW DFT code. That relaxed the cell's atoms again at its volume, to 0.003 eV/Å, and found its force constants by perturbation theory, at 500 eV and Γ. They were interpolated to 4×4×4 wavevectors, with the long-ranged forces of the Born charges. A mode's diffusivity sums its couplings to the others by the heat flux, and we gave that sum's delta function a Gaussian's standard deviation of 1.6 meV, which is four spacings of the lower half of the modes. The modes have Bose–Einstein statistics, and the structure is frozen at every temperature. Anharmonicity, the long free paths of sound waves, any electrons' heat and a film's interfaces are left out.", "known_error": "It usually reads low, and it failed its check on films. For about 55 bulk oxide glasses at room temperature, it gave a median 0.8 of the measured value, and 0.65 to 1.1 for eight in ten. About a quarter of those were measured as diffusivities, which we multiplied by our own heat capacities. For 19 oxide and nitride films the median was 0.8 too, but that range was 0.5 to 1.6, and it predicted the changes between one laboratory's films no better than assuming none. In–Zn and In–Ga–Zn oxides read 0.45 to 0.75, and no oxide of Hf or Zr could be checked. Other temperatures are nearly unchecked, and the cold values can be much lower still, as Si₃N₄'s was at 100 K.", "at_300_k_w_per_m_k": 1.18, "along_x_y_and_z_at_300_k_w_per_m_k": [1.19, 1.11, 1.24], "by_temperature_w_per_m_k": {"100 K": 0.486, "150 K": 0.745, "200 K": 0.934, "250 K": 1.07, "300 K": 1.18, "400 K": 1.32, "500 K": 1.41, "600 K": 1.46}}, "dielectric_response": {"method": "Perturbation theory in r²SCAN+rVV10 by our DFT code, on a shifted 2×2×2 mesh, with the ions' part from the harmonic modes at Γ. One soft mode can dominate that part in a cell.", "known_error": "These weren't themselves checked against measurements. In 356 oxide cells both constants were a median 2% above those of a method in VASP, whose static constant erred by about 25% against measured oxides. That one was 1.6 to 1.8 times too high for five of nine films with much La or Zr, and only 0.4 to 0.6 of the four highest measured constants, those of Nb₂O₅, SrTa₂O₆, LaLuO₃ and a bismuth borate.", "electronic_dielectric_constant": 2.99, "static_dielectric_constant": 6.67, "mean_born_charges_e": {"Al": 2.77, "N": -2.16, "O": -1.85, "Si": 3.2}}, "run_times": ["r²SCAN+rVV10 relaxation, perturbation theory with a field and Allen–Feldman sums in our DFT code (100 atoms): 440 s on 16 vCPUs (AMD EPYC)."]}